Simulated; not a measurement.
{"formula": "CaBe(PO4)F", "space_group": "P2_1/c", "property": "lattice thermal conductivity", "of": {"temperature_K": 600}, "method": {"name": "the phonons' Boltzmann equation with three-phonon, four-phonon and isotope scattering, and wave-like tunnelling between branches, on forces from r²SCAN", "program": "The DFT code, phono3py 4.13 and FourPhonon 1.3, with our own scripts for the force constants", "known_error": "In our test of r²SCAN near 300 K on 44 crystals that are bonded in three dimensions, it lay typically 13% above single crystals' measured values and 50% above polycrystals', and one in ten was off by a factor of 2."}, "notes": ["The crystal is taken as perfectly ordered, and any mixing of its elements on one kind of site, as in a solid solution, would usually lower the conductivity, and greatly if their masses differ widely.", "The conductivity is a mean over directions, for the perfect lattice as it is at 0 K, whether or not that survives to this temperature.", "The force constants were fitted to the forces in 70 randomly displaced supercells, with Born charges found by perturbation theory with r²SCAN.", "The strongest bonds set the cubic forces' share, which says little of a loosely held atom.", "The carriers' medians are weighted by the heat that each mode carries, and that of the free path needn't be the product of the other two. These medians follow whichever modes still carry the heat, so more scattering can raise them.", "Branches are counted from the lowest at each wavevector.", "The phonons' mesh has 135 wavevectors, and a listed mode's share of the heat is that of all its equivalent wavevectors together. The modes nearest Γ also stand for the longer waves that the mesh misses, so their shares, and those of the lowest frequencies, depend on the mesh.", "Tunnelling between branches is in the conductivity, and is left out of the shares of the heat and of the medians.", "An element's sites are numbered in the order in which the structure lists them.", "Wavevectors q are in the reciprocal axes of the conventional cell.", "The remaining notes are on the crystal's structure and ground state.", "The gap in r²SCAN is typically 20 to 30% too narrow, by our tests."], "values": {"conductivity_W_per_m_K": 2.4, "conductivity_by_axis_W_per_m_K": {"a": 1.7, "b": 2.7, "c": 2.8}, "isotopically_pure_conductivity_W_per_m_K": 2.4, "conductivity_in_100_nm_grains_W_per_m_K": 2.2, "conductivity_by_axis_within_one_100_nm_grain_W_per_m_K": {"a": 1.5, "b": 2.4, "c": 2.7}, "frequency_below_which_heat_is_carried_in_100_nm_grains_cm-1": {"50%": 94, "90%": 496}, "percent_of_heat_by_the_lowest_three_branches_in_100_nm_grains": 57, "lattice_thermal_diffusivity_mm2_per_s": 0.74, "isochoric_heat_capacity_MJ_per_m3_K": 3.23, "heat_carriers": {"median_free_path_nm": 6.8, "median_speed_km_per_s": 3.6, "median_lifetime_ps": 1.8, "percent_of_heat_capacity_that_carries_half_the_heat": 0.79}, "frequency_below_which_heat_is_carried_cm-1": {"50%": 83, "90%": 481}, "percent_of_heat_by_frequency_cm-1": {"0 to 100": 60, "100 to 200": 19, "200 to 300": 6, "300 to 400": 3, "400 to 500": 4, "500 to 600": 3, "600 to 700": 1, "over 700": 5}, "percent_of_heat_by_branch": {"1": 22, "2": 26, "3": 14, "4": 3, "5": 1, "6": 2, "7 to 96": 32}, "modes_that_carry_the_most_heat": [{"branch": 2, "at": "q = (0, 1/5, 0)", "equivalent_wavevectors": 2, "frequency_cm-1": 42, "speed_km_per_s": 4.7, "lifetime_ps": 11, "percent_of_heat": 4.4}, {"branch": 3, "at": "q = (1/9, 0, 0)", "equivalent_wavevectors": 2, "frequency_cm-1": 50, "speed_km_per_s": 6.4, "lifetime_ps": 6.2, "percent_of_heat": 3.9}, {"branch": 1, "at": "q = (1/9, 1/5, 0)", "equivalent_wavevectors": 4, "frequency_cm-1": 46, "speed_km_per_s": 3.8, "lifetime_ps": 8.5, "percent_of_heat": 3.8}, {"branch": 3, "at": "q = (0, 1/5, 0)", "equivalent_wavevectors": 2, "frequency_cm-1": 67, "speed_km_per_s": 7.4, "lifetime_ps": 3.6, "percent_of_heat": 3.6}, {"branch": 2, "at": "q = (0, 0, 1/3)", "equivalent_wavevectors": 2, "frequency_cm-1": 55, "speed_km_per_s": 4.5, "lifetime_ps": 6.0, "percent_of_heat": 3.2}, {"branch": 2, "at": "q = (1/9, 1/5, 0)", "equivalent_wavevectors": 4, "frequency_cm-1": 52, "speed_km_per_s": 4.3, "lifetime_ps": 5.0, "percent_of_heat": 2.9}, {"branch": 3, "at": "q = (1/9, 1/5, 0)", "equivalent_wavevectors": 4, "frequency_cm-1": 81, "speed_km_per_s": 6.5, "lifetime_ps": 1.7, "percent_of_heat": 2.3}, {"branch": 1, "at": "q = (0, 0, 1/3)", "equivalent_wavevectors": 2, "frequency_cm-1": 47, "speed_km_per_s": 4.4, "lifetime_ps": 3.7, "percent_of_heat": 1.9}], "heat_capacity_weighted_anharmonic_linewidth_percent_of_frequency": 3.3, "cubic_forces_at_classical_thermal_displacements_percent_of_harmonic": 19, "four_phonon_percent_of_heat_carrying_phonons_scattering": 15, "tunnelling_percent_of_conductivity": 33}, "structure": {"cell": {"a": 4.741, "b": 7.668, "c": 9.728, "beta": 91.18}, "sites": [["Ca", "4e", 0.0041, 0.1113, 0.1704], ["Be", "4e", 0.4552, 0.0864, 0.6618], ["P", "4e", 0.4757, 0.7293, 0.5813], ["O", "4e", 0.2464, 0.601, 0.5395], ["O", "4e", 0.3179, 0.1546, 0.8067], ["O", "4e", 0.3394, 0.6079, 0.1464], ["O", "4e", 0.348, 0.2178, 0.5434], ["F", "4e", 0.2158, 0.5937, 0.8255]], "relaxed_in": "r²SCAN", "starting_structure": "a calculated one from the Materials Project"}, "ground_state": {"method": "r²SCAN", "program": "dft", "energy_above_hull_meV_per_atom": 0, "magnetic_order": "none"}, "notes_on_the_results": {"notes": ["The conductivity would be 14% higher without four-phonon scattering, and unchanged in the relaxation-time approximation.", "Our own correction for the longest sound waves, which phono3py's mesh samples poorly, gives 11% of the conductivity.", "The grains' walls are taken to scatter every phonon. The conductivity in grains includes 0.78 W/(m K) of tunnelling, which was calculated again with the walls' scattering added to the modes' widths. The values by axis within one grain include tunnelling.", "Tunnelling isn't calculated again for the mean values without four-phonon scattering and with one isotope of each element, but is held at 0.78 W/(m K).", "By the fitted force constants, the lowest optical mode at Γ is 120 cm⁻¹, with 49% of its kinetic energy on Ca, 25% on F and 20% on O (11% on O3); and the lowest mode of the waves that double the cell, at q = (0, 0, 1/2), is 73 cm⁻¹, moving the atoms mostly along a, with 39% of its kinetic energy on O (10% on O1 and 10% on O3), 27% on Ca, 18% on P and 11% on F. A mode can be low because its atoms are heavy, so these shares needn't show which atom is held most loosely.", "A separate calculation of its harmonic spectrum, by frozen waves, found no imaginary mode at its own wavevectors."]}, "run_times": {"this_property": ["Drawing of randomly displaced supercells: 4 s on 4 vCPUs (Intel Xeon).", "r²SCAN single point, 74 runs: from 7 s (96 atoms, 3 k-points) to 35 s (160 atoms, 6 k-points) on 16 vCPUs (AMD EPYC), summing to 19 min.", "r²SCAN DFPT permittivity and Born charges with their ground state (32 atoms, 36 k-points, further k-points of its own for the field's response): 18 s on 16 vCPUs (AMD EPYC).", "phono3py and FourPhonon, phonon Boltzmann transport with three-phonon scattering and randomly sampled four-phonon processes, after a fit of force constants to given forces (32 atoms, 135 three-phonon q-points): 10 min on 16 vCPUs (AMD EPYC).", "Together these used 7.8 vCPU-hours."]}}